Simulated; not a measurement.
{"step": "RuCl2(CO)3* → RuCl(CO)3* + Cl*", "covered_by": "Ru*, 24 in the cell, or 22.3 a nm²", "face": "RuAl(100)", "about": "Part of a network of reactions for the thermal atomic layer deposition of RuAl on itself. The slab was cut from the crystal at rev-vdW-DF2's lattice (a = 2.993 Å), and is 8.8 Å thick, with its lowest 57% of atoms held and Al outermost. In rev-vdW-DF2 it had the lowest surface energy of 8 endings of 5 low-index faces that aren't polar, each in its smallest cell, at chemical potentials midway between those of the film's equilibria with its two neighbouring solids. In rev-vdW-DF2's tests of this slab with Cl, CO and an adatom, a finer k-mesh than the energies' moved an energy of adsorption by up to 0.02 eV (0.9%), a wider cell (where the site was the same) by 0.02 eV (0.9%), and more held layers by 0.02 eV (1.2%), where the percentages are of those energies' mean size.", "method": "Plane-wave PAW DFT in our DFT code. rev-vdW-DF2 made the structures and vibrations, from starts that learned potentials proposed, and r²SCAN+rVV10, optB88-vdW and RPBE are single points on those structures. optB88-vdW is close kin to rev-vdW-DF2, so their agreement shows little. RPBE has no dispersion, so it binds large fragments too weakly, to the slab and to each other. A star marks what is adsorbed. Energies are electronic, with no zero-point energy unless they say so. PET-MAD ran with D3 dispersion. The slab is Al48Ru36, with its lowest 48 atoms held, in a cell of 1.07 nm² by 30 Å, with a dipole correction. Its k-mesh is 2×2 shifted for structures and 3×3 for energies, which are extrapolated from a Gaussian smearing of 0.2 eV. Each energy had a search for lower electronic states. rev-vdW-DF2's also tested for a magnet, and the other methods have spin only where it found one. In a bond or a structure the slab's atoms are marked (s) and the layer's (l), and z is from the slab's highest atom under the layer alone. Atoms count as bonded within 1.22 times the sum of their covalent radii plus 0.1 Å, and hollows of different stacking aren't told apart. Wavenumbers are with the slab held still, so by the reduced mass the stretch of a bond to one of its atoms is too low, by up to about half where that atom is much the lighter. The layer is held still too, so the stretch of a heavy atom's bond to one of its light atoms can be several times too low. The layer serves as the surface. Its atoms stay near their places in the lowest arrangement found in which all touch the slab, and none of the slab's moves by over about 1.8 Å. Each energy is taken against that layer alone. Whatever the equation names is added to the whole layer. Whether such a layer would form, or last at a process's temperature, isn't tested here. Each reactant and product is at its lowest found, in a cell of its own with the whole layer.", "the_layer_alone_in_rev-vdW-DF2": {"copies_by_their_bonds": {"Ru to 4 Al and 1 Ru": 12, "Ru to 1 Al": 12}, "contacts_of_bonding_length_between_copies": {"Ru–Ru": 96}}, "search": "The learned potential PET-MAD began 18 scans and 40 guesses with the bonds half made, and refined the lowest. DFT tried 2 of its lowest paths, and a lower one may exist. Moves between sites are taken to be faster than the step.", "known_errors": ["Against 15 barriers of small molecules on Ru, Rh, Ir and NiAl, derived from measurements (three are those of functionals that match molecular beams, one of them RPBE), the mean absolute error was 0.41 eV (46% of the mean size) in rev-vdW-DF2, 0.50 (55%) in r²SCAN+rVV10, 0.35 (39%) in optB88-vdW and 0.16 (18%) in RPBE. On average rev-vdW-DF2 put the 7 from the gas 0.56 eV (77%) too low, the 5 splittings on the surface 0.29 eV (31%) too low and the 3 recombinations 0.28 eV (22%) too high. In rev-vdW-DF2, 29 differences between them of over 0.2 eV (0.87 on average) were 58% off, and 86% had the right sign. So rev-vdW-DF2 missed our pass mark (0.2 eV and 25%, with differences under 50% off and 85% right in sign). RPBE met it. Trends between faces are barely tested. No measured case had a halogen, a precursor or a large ligand, or was on Mo or a silicide.", "In all 26 whole reactions that were checked against tabulated enthalpies (of metal halides, carbonyls and RuO₄), all four methods put the way from the gaseous precursor to the film too far uphill, by a mean 1.6 to 1.9 eV a molecule (47% to 57% of the mean size). Their spread doesn't show this error, and how it's shared among the steps is unknown.", "That check is of clean faces. Among spectators only two values were checked, water's binding among O on Ru and CO's barrier to burning among O on Rh (with 0.44 of a layer, against the measured 0.5), and the mean absolute error was 0.18 eV (20% of the mean size) in rev-vdW-DF2, 0.33 (37%) in r²SCAN+rVV10, 0.18 (21%) in optB88-vdW and 0.27 (30%) in RPBE. These are too few for a pass.", "A lower arrangement may exist. A fragment that is no step's reactant has seldom had such a start.", "Of 161 random states and tops on covered faces, a search twice as long from another seed found one lower by over 0.1 eV for 29 (18%), by 1.12 eV at most, and only a higher one for 25. It found one for 1 of the 2 that had none.", "In 14 random cases with no spin in the narrower cells, VASP's r²SCAN+rVV10 gave the saddles' heights over their two ends within 0.008 eV of this program's on average (1.0% of their mean size), and 0.04 eV at worst."], "outcome": "The top is a saddle that was converged on DFT's forces, with a negative curvature along its mode. DFT relaxations from its two sides gave the structures before and after it. Those could stop at 0.05 eV/Å, so either may be a shelf and no true minimum.", "top_above_the_reactants_eV": {"covered": {"rev-vdW-DF2": 0.03, "r²SCAN+rVV10": 0.09, "optB88-vdW": 0.03, "RPBE": 0.03, "range": "0.06 eV, of values near zero (0.06 eV without RPBE)"}}, "top_above_the_free_molecule_eV": {"covered": {"r²SCAN+rVV10": -6.85, "optB88-vdW": -6.85, "RPBE": -4.14, "signs": "agree"}}, "rates": {"about": "By transition-state theory, at kT/h over the highest in free energy of the top and the two sides, with no tunnelling, diffusion or count of equivalent paths. Where two fragments meet, a constant is per site, and is to be multiplied by both coverages. The adsorbate's atoms vibrate harmonically on a rigid slab, with imaginary modes and those under 50 cm⁻¹ raised to that, which understates the entropy of what is loosely bound. They leave out the layer's own vibrations and the entropy of its arrangements. The products apart have no energy here, so no rise to them is counted.", "°C": [200, 300, 400], "forward": {"rev-vdW-DF2_zero_point_change_to_the_top_eV": -0.01, "rev-vdW-DF2_prefactor_over_the_top_at_300_°C_per_s": "3.2e+12", "log10_rate_constant_per_s": {"rev-vdW-DF2": [12.3, 12.3, 12.4], "r²SCAN+rVV10": [11.6, 11.8, 11.9], "optB88-vdW": [12.3, 12.3, 12.4], "RPBE": [12.2, 12.3, 12.3], "range": [0.7, 0.5, 0.5], "range_without_RPBE": [0.7, 0.5, 0.5]}}, "from_the_gas": {"about": "Of an ideal gas that is trapped at every collision, and then either leaves or takes this step, on 15 sites a nm².", "collisions_per_site_and_s_at_10_Pa": [5000.0, 4600.0, 4200.0], "log10_chance_per_collision": {"rev-vdW-DF2": [0.0, 0.0, 0.0], "r²SCAN+rVV10": [0.0, 0.0, 0.0], "optB88-vdW": [0.0, 0.0, 0.0], "RPBE": [0.0, 0.0, 0.0], "range": [0.0, 0.0, 0.0], "range_without_RPBE": [0.0, 0.0, 0.0]}}}, "in_rev-vdW-DF2": {"apart": {"RuCl2(CO)3*": "Ru to 2 Ru; C to 1 Ru (×2); O to 1 Ru (×2); Cl to 1 Ru (×2)"}, "along_the_path": {"before": {"eV_against_the_top_on_the_structures_mesh": -0.04, "parting_Ru1–Cl9_Å": 2.69, "bonded": "Ru to 2 Ru; C to 1 Ru (×2); O to 1 Ru (×2); Cl to 1 Ru (×2)"}, "top": {"eV_against_the_top_on_the_structures_mesh": 0.0, "parting_Ru1–Cl9_Å": 3.04, "bonded": "Ru to 2 Ru; C to 1 Ru (×2); O to 1 Ru (×2); Cl to 1 Ru (×2)"}, "after": {"eV_against_the_top_on_the_structures_mesh": -0.34, "parting_Ru1–Cl9_Å": 3.96, "bonded": "Ru to 3 Ru; C to 1 Ru (×2); O to 1 Ru (×2); Cl to 1 Ru; Cl to 2 Ru"}}, "at_the_top": {"bonds_to_the_slab_Å": {"Ru1–Ru(l)": [2.8, 2.88], "C4–Ru(l)": [2.02], "O5–Ru(l)": [2.18], "C6–Ru(l)": [1.98], "O7–Ru(l)": [2.16], "Cl8–Ru(l)": [2.29], "Cl9–Ru(l)": [2.27]}, "own_bonds_Å": {"Ru1–C2": 1.89, "C2–O3": 1.15, "Ru1–C4": 1.93, "C4–O5": 1.24, "Ru1–C6": 1.95, "C6–O7": 1.25, "Ru1–Cl8": 2.57}, "bader_charge_e": -1.38, "bader_charges_e": {"Ru1": 0.68, "C2": 0.95, "O3": -1.09, "C4": 0.57, "O5": -1.08, "C6": 0.55, "O7": -1.07, "Cl8": -0.45, "Cl9": -0.45}, "work_function_eV": {"the_layer_alone": 5.1, "with_it": 5.59}, "moment_of_the_cell_μB": {"the_layer_alone": 11.41, "with_it": 0.61}, "wavenumbers_cm-1": "67i 49 56 67 77 89 95 127 146 174 177 284 294 321 325 373 402 420 444 463 473 534 580 680 1417 1445 2006", "structure_Å": "Ru1 0.00 0.00 5.36; C2 0.13 0.32 7.22; O3 0.26 0.60 8.33; C4 1.81 0.49 4.90; O5 2.68 1.31 5.24; C6 -0.28 1.90 4.98; O7 0.08 3.04 5.32; Cl8 0.04 -2.56 5.57; Cl9 -3.02 -0.33 5.44; Ru(l) -0.86 1.47 3.14; Ru(l) 1.65 -0.17 3.00; Ru(l) 3.02 2.19 3.28; Ru(l) 0.52 3.72 3.31; Ru(l) -0.16 -2.39 3.30; Ru(l) -2.47 -0.72 3.26"}}, "notes": ["On the clean face's lowest proposed path DFT found no saddle, as it only falls towards the products, so there is no top to compare."], "doubts": ["Some of these results are doubtful; see the notes after them."], "notes_on_the_results": {"doubts": ["In rev-vdW-DF2 1 of 4 starts of RuCl2(CO)3* didn't stay as they were. The lowest of those became Ru(CO)* + 2 CO* + 2 Cl*, 1.28 eV below the given state, which may be short-lived.", "On PET-MAD 82 of 112 starts of RuCl2(CO)3* broke up, so it may split as it lands. Its state is only the lowest that stayed whole.", "The layer itself may not last. In rev-vdW-DF2 a structure of it in which a copy rose out of contact with the slab lay 0.42 eV lower, and was set aside.", "The layer alone has a moment in r²SCAN+rVV10 that differs from rev-vdW-DF2's by over 2 μB, so that energy may include the slab's own magnetism."]}, "run_times": ["a search for a fragment's layers with the learned potential PET-MAD (109 atoms): 1,472 s on 16 vCPUs (AMD EPYC).", "anneals by molecular dynamics, and relaxations with a learned potential, and not DFT (108 atoms): 94 s on one shared H100.", "relaxations with a learned potential, and not DFT (108 atoms): 1 s on one shared H100.", "rev-vdW-DF2 relaxation of a slab in our DFT code, 4 runs (108 atoms): 149 to 629 s each on 16 vCPUs (AMD EPYC, Intel Xeon).", "rev-vdW-DF2 single point on a slab in our DFT code, with a search for lower electronic states, 3 runs (108 to 117 atoms): 185 to 568 s each on 32 vCPUs (AMD EPYC, Intel Xeon).", "a search for a fragment's poses with the learned potential PET-MAD (117 atoms): 1,972 s on 16 vCPUs (AMD EPYC).", "a search for a step's saddles with the learned potential PET-MAD (117 atoms): 1,372 s on 16 vCPUs (Intel Xeon).", "rev-vdW-DF2 search for a saddle and its ends in our DFT code, with the learned potential PET-MAD choosing the steps (117 atoms): 5,508 s on 16 vCPUs (Intel Xeon).", "r²SCAN+rVV10 single point on a slab in our DFT code, with a search for lower electronic states, 2 runs (108 to 117 atoms): 306 to 1,225 s each on 32 vCPUs (Intel Xeon).", "optB88-vdW single point on a slab in our DFT code, with a search for lower electronic states, 2 runs (108 to 117 atoms): 135 to 604 s each on 32 vCPUs (AMD EPYC, Intel Xeon).", "RPBE single point on a slab in our DFT code, with a search for lower electronic states, 2 runs (108 to 117 atoms): 267 to 321 s each on 32 vCPUs (AMD EPYC).", "rev-vdW-DF2 single point on a slab in our DFT code, with a search for lower electronic states (108 atoms): 555 s on 16 vCPUs (Intel Xeon).", "rev-vdW-DF2 force constants of an adsorbate by finite differences in our DFT code, 2 runs (117 atoms): 2,057 to 2,475 s each on 16 vCPUs (Intel Xeon)."]}